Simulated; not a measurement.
{"formula": "Ni15Ti4O24", "space_group": "P-3m1", "property": "electronic permittivity and Born charges", "method": {"name": "HSE06 perturbation theory, with the ions held, on the structure from r²SCAN+U (U = 2.4 eV on Ni and 1.4 eV on Ti), in its magnetic order", "program": "dft", "known_error": "In our tests of HSE06 on 15 magnetic insulators, beside four in which it gave no value or didn't finish, the electronic permittivity was typically 6% from the measured one, and no crystal's mean error was much over 10%, except in two compounds of Eu, whose values were 20 and 51% too high."}, "notes": ["The indices and the reflectance, at normal incidence, hold well below the gap and above the vibrations, and the polarisability is by Clausius and Mossotti's relation. A single permittivity is a mean over directions, and the single index and the reflectance follow from the mean electronic permittivity. The principal indices are listed lowest first, and the birefringence is their spread.", "Tensors have x along a and y in the plane of a and b, and a Born tensor is that of the atom at its site's listed position, with a row for each direction of the field. An element's sites are numbered in the structure's order.", "The structure's stability wasn't tested in HSE06.", "The remaining notes are on the crystal's structure and ground state.", "In our tests on oxides of divalent Mn or Ni, the gap in r²SCAN with a U was mostly too narrow, by up to 1.8 eV.", "r²SCAN+U can choose the wrong magnetic order, or give one to a crystal that really has none."], "structure": {"cell": {"a": 5.904, "c": 14.375}, "sites": [["Ni", "1a", 0, 0, 0], ["Ni", "2d", "1/3", "2/3", 0.3324], ["Ni", "3e", 0.5, 0, 0], ["Ni", "3f", 0.5, 0, 0.5], ["Ni", "6i", 0.1648, 0.8352, 0.1665], ["Ti", "2c", 0, 0, 0.3759], ["Ti", "2d", "1/3", "2/3", 0.7117], ["O", "2c", 0, 0, 0.2483], ["O", "2d", "1/3", "2/3", 0.0831], ["O", "2d", "1/3", "2/3", 0.5832], ["O", "6i", 0.1503, 0.8497, 0.9252], ["O", "6i", 0.1703, 0.8297, 0.4174], ["O", "6i", 0.4965, 0.5035, 0.247]], "relaxed_in": "r²SCAN+U (U = 2.4 eV on Ni and 1.4 eV on Ti)", "starting_structure": "a calculated one from the Materials Project"}, "values": {"electronic_permittivity": 4.88, "refractive_index": 2.21, "principal_refractive_indices": [2.206, 2.211, 2.211], "birefringence": 0.005, "reflectance_below_the_gap": 0.142, "electronic_polarisability_Å3_per_formula_unit": 58.4, "electronic_permittivity_tensor": [[4.89, 0, 0], [0, 4.89, 0], [0, 0, 4.86]], "born_charges_e": [{"site": "Ni1", "mean": 2.22, "tensor": [[2.32, 0, 0], [0, 2.32, 0], [0, 0, 2.0]]}, {"site": "Ni2", "mean": 2.28, "tensor": [[2.47, 0, 0], [0, 2.47, 0], [0, 0, 1.9]]}, {"site": "Ni3", "mean": 2.15, "tensor": [[3.1, 0, 0], [0, 1.92, -0.47], [0, -0.43, 1.44]]}, {"site": "Ni4", "mean": 2.29, "tensor": [[2.47, 0, 0], [0, 1.87, -0.22], [0, -0.22, 2.52]]}, {"site": "Ni5", "mean": 2.18, "tensor": [[2.09, -0.15, 0.08], [-0.15, 1.92, -0.04], [0.05, -0.03, 2.52]]}, {"site": "Ti1", "mean": 4.39, "tensor": [[4.32, 0, 0], [0, 4.32, 0], [0, 0, 4.52]]}, {"site": "Ti2", "mean": 4.38, "tensor": [[4.35, 0, 0], [0, 4.35, 0], [0, 0, 4.42]]}, {"site": "O1", "mean": -2.21, "tensor": [[-1.35, 0, 0], [0, -1.35, 0], [0, 0, -3.91]]}, {"site": "O2", "mean": -2.16, "tensor": [[-2.28, 0, 0], [0, -2.28, 0], [0, 0, -1.94]]}, {"site": "O3", "mean": -2.27, "tensor": [[-1.47, 0, 0], [0, -1.47, 0], [0, 0, -3.88]]}, {"site": "O4", "mean": -1.78, "tensor": [[-1.93, 0.17, 0.11], [0.17, -1.73, -0.07], [0.09, -0.05, -1.69]]}, {"site": "O5", "mean": -2.23, "tensor": [[-2.95, 0.86, -0.58], [0.86, -1.95, 0.34], [-0.63, 0.36, -1.79]]}, {"site": "O6", "mean": -2.22, "tensor": [[-2.91, 0.77, -0.62], [0.77, -2.02, 0.36], [-0.65, 0.38, -1.73]]}]}, "ground_state": {"method": "r²SCAN+U", "program": "dft", "energy_above_hull_meV_per_atom": 0, "magnetic_order": "ferrimagnetic"}, "run_times": {"this_property": ["HSE06 single point (43 atoms, 9 k-points, spin-polarised): 28 s on 16 vCPUs (AMD EPYC).", "HSE06 DFPT permittivity and Born charges with their ground state (43 atoms, 9 k-points, further k-points of its own for the field's response, spin-polarised): 11 min on 32 vCPUs (Intel Xeon).", "Together these used 5.8 vCPU-hours."]}}